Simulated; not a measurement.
{"material": "amorphous Sn₁₅Se₈₅", "nominal_atomic_percent": {"Se": 85.0, "Sn": 15.0}, "how_its_cells_were_made": "A learned potential (a NEP) cooled 6 melts of about 100 atoms (starting temperature 1200 K) at 0.7 K/ps, under 0.3 GPa, and another, PET-MAD, annealed them. VASP, in r²SCAN+rVV10 without spin, then relaxed each glass's atoms and volume at 0 K. The melts were cooled under a load, which was chosen to bring six trial glasses near their measured densities. So fast a quench leaves more disorder than a real glass has, and the composition may really crystallise or unmix.", "cell": "Number 4 of 6. One cell's values scatter about the glass's.", "atoms_in_the_cell": {"Se": 85, "Sn": 15}, "structure": {"method": "A learned potential's quench, last relaxed in r²SCAN+rVV10 by our DFT code.", "cubic_cell_side_angstrom": 14.691, "positions_angstrom": {"Se": [[4.17, 0.79, 3.86], [12.25, 11.68, 7.21], [12.31, 10.06, 0.22], [7.9, 8.0, 0.38], [6.52, 12.15, 14.65], [3.02, 11.08, 0.36], [1.26, 13.9, 0.91], [8.98, 4.12, 9.16], [3.6, 12.5, 11.15], [8.85, 10.97, 3.31], [9.83, 9.28, 6.67], [9.96, 11.68, 6.76], [1.11, 9.94, 0.97], [12.91, 2.94, 7.35], [12.28, 14.4, 13.39], [11.29, 1.31, 3.2], [6.97, 5.6, 5.68], [5.0, 2.32, 10.27], [3.71, 2.47, 5.44], [1.09, 9.03, 4.75], [1.13, 11.27, 8.08], [12.26, 12.19, 9.5], [4.5, 9.44, 14.18], [13.56, 1.79, 3.65], [6.42, 11.54, 7.06], [7.7, 8.92, 11.47], [0.53, 6.57, 2.5], [8.62, 3.54, 12.54], [9.11, 0.26, 9.71], [4.59, 0.14, 7.51], [14.23, 5.31, 4.21], [14.13, 7.04, 13.07], [12.39, 12.73, 2.54], [1.5, 3.26, 1.41], [7.59, 0.08, 2.4], [13.51, 7.55, 7.88], [8.53, 3.66, 3.62], [9.38, 3.46, 0.06], [4.28, 0.41, 14.57], [13.45, 9.44, 4.33], [12.76, 10.23, 10.72], [4.41, 11.47, 3.87], [7.63, 6.67, 2.32], [1.38, 12.67, 11.95], [9.97, 7.19, 12.73], [4.34, 10.93, 6.13], [14.33, 10.29, 13.76], [2.8, 6.02, 2.83], [3.81, 7.17, 4.61], [3.14, 5.22, 12.94], [9.56, 12.15, 12.09], [1.91, 8.69, 11.18], [12.72, 1.68, 14.58], [8.28, 13.63, 0.48], [5.72, 8.91, 10.16], [13.17, 4.01, 9.39], [6.42, 7.59, 6.9], [12.64, 0.39, 11.18], [5.87, 13.23, 8.65], [1.43, 1.49, 12.15], [1.37, 2.66, 5.53], [9.09, 2.09, 5.28], [8.15, 13.96, 11.6], [7.06, 5.32, 12.52], [13.17, 0.62, 7.66], [6.15, 1.48, 13.6], [9.51, 6.5, 9.12], [5.37, 4.06, 1.51], [9.12, 10.52, 10.48], [4.55, 4.05, 8.72], [2.94, 7.47, 8.19], [3.01, 5.88, 6.48], [13.69, 4.65, 13.2], [11.1, 13.88, 4.14], [10.55, 6.22, 5.49], [7.12, 1.69, 6.52], [1.07, 13.13, 5.0], [7.75, 8.99, 5.56], [2.46, 0.08, 8.6], [5.16, 9.41, 2.96], [11.17, 6.71, 10.66], [10.77, 1.66, 10.62], [11.82, 6.0, 1.64], [10.65, 9.59, 2.77], [0.72, 4.81, 9.5]], "Sn": [[6.91, 3.98, 7.66], [14.5, 14.14, 3.03], [7.14, 10.2, 1.52], [10.03, 7.08, 3.14], [7.45, 2.5, 1.48], [0.85, 0.39, 6.64], [4.03, 10.02, 11.71], [0.94, 8.85, 7.3], [0.55, 10.75, 10.48], [1.13, 4.0, 11.9], [3.76, 2.13, 1.72], [11.95, 7.57, 14.31], [0.58, 1.45, 14.57], [5.12, 3.66, 12.44], [12.94, 7.18, 5.42]]}}, "density": {"method": "The volume that VASP's r²SCAN+rVV10 gave after the learned potential's quench.", "known_error": "It was about 4% under the measured density in 32 chalcogenide glasses and films.", "g_per_cm3": 4.45}, "thermal_conductivity": {"method": "Calculated by the harmonic theory of Allen and Feldman, in r²SCAN+rVV10 without spin, by our plane-wave PAW DFT code. That relaxed the cell's atoms again at its volume, to 0.003 eV/Å, and found its force constants by perturbation theory, at 300 eV and Γ. They were interpolated to 4×4×4 wavevectors, with the long-ranged forces of the Born charges. A mode's diffusivity sums its couplings to the others by the heat flux, and we gave that sum's delta function a Gaussian's standard deviation of 0.33 meV, which is four spacings of the lower half of the modes. The modes have Bose–Einstein statistics, and the structure is frozen at every temperature. Anharmonicity, the long free paths of sound waves, any electrons' heat and a film's interfaces are left out.", "known_error": "It usually reads low, and it failed its check on changes. For about 35 chalcogenide glasses and films at room temperature, it gave a median of about 0.75 of the measured value, and 0.6 to 1.15 for eight in ten. Most bulk selenides read about 0.7, as did Ge₂Sb₂Te₅, the best-measured film, while one laboratory's films and two Te-rich glasses mostly read high. It followed the changes among bulk Ge–Ga–Se glasses, but among like tellurides it did worse than assuming none. Other temperatures are unchecked, and many such glasses soften or crystallise below 600 K.", "at_300_k_w_per_m_k": 0.133, "along_x_y_and_z_at_300_k_w_per_m_k": [0.155, 0.103, 0.142], "by_temperature_w_per_m_k": {"100 K": 0.122, "150 K": 0.128, "200 K": 0.131, "250 K": 0.133, "300 K": 0.133, "400 K": 0.134, "500 K": 0.135, "600 K": 0.135}}, "dielectric_response": {"method": "Perturbation theory in r²SCAN+rVV10 by our DFT code, on one shifted k-point, with the ions' part from the harmonic modes at Γ. One soft mode can dominate that part in a cell.", "known_error": "These weren't checked against measurements, and defect levels in a quenched cell's gap can inflate them. In 99 chalcogenide cells the electronic constant was a median 6% above that of a method in VASP, and the static one 9%.", "electronic_dielectric_constant": 7.04, "static_dielectric_constant": 9.67, "mean_born_charges_e": {"Se": -0.49, "Sn": 2.8}}, "run_times": ["r²SCAN+rVV10 relaxation, perturbation theory with a field and Allen–Feldman sums in our DFT code (100 atoms): 1,208 s on 16 vCPUs (AMD EPYC)."]}